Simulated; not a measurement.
{"formula": "CsAuF6", "space_group": "R-3", "property": "surface energy and band edges", "of": {"face": "(1 0 -1 0)", "termination": "F, with half a plane of F at 0.34 Å and F at 1.14 Å beneath it as cut"}, "method": {"name": "r²SCAN on a slab, with HSE06 for the band edges that are marked so", "program": "dft", "known_error": "In our tests on ten faces, ionisation energies were on average 0.4 eV off in HSE06 and 0.8 in r²SCAN, and up to 1.1 and 1.7 too low (MgO), and seven faces' affinities 0.3 and 0.4 eV off on average, and up to 0.9 and 1.2; the surface energy is untested."}, "notes": ["The cut isn't flat, but goes round some atoms.", "The cut breaks 12.8 Cs–F (3.11 Å) bonds per nm², for the two new faces together.", "The slab is bare and stoichiometric. A learned potential (PET-OMat) chose its cut and starting positions, from which r²SCAN relaxed it, with its middle held. A reconstruction may have been missed.", "The remaining notes are on the crystal's structure and ground state.", "In our tests on compounds of Rh, Ir, Pd, Pt or Au with oxygen or a halogen, the gap in r²SCAN was typically 30 to 50% narrower than HSE06's, which may itself be too wide.", "With spin–orbit coupling a gap in r²SCAN is usually too narrow, so it needn't be nearer the real one than the gap without."], "caution": "Some of these results are doubtful; see the notes after them.", "structure": {"cell": {"a": 7.864, "c": 7.968}, "sites": [["Cs", "3a", 0, 0, 0], ["Au", "3b", 0, 0, 0.5], ["F", "18f", 0.0496, 0.2165, 0.6411]], "relaxed_in": "r²SCAN", "starting_structure": "a calculated one from the Materials Cloud three-dimensional crystals database, as copied in the data set Massive Atomic Diversity", "slab": {"atoms": 64, "thickness_A": 18.2, "surface_cell": {"a": 7.86, "b": 7.97, "gamma": 90.0}}}, "values": {"surface_energy_J_per_m2": 0.11, "ionisation_energy_eV": 9.26, "electron_affinity_eV": 6.31, "ionisation_energy_hse06_eV": 10.52, "electron_affinity_hse06_eV": 5.92, "gap_at_face_eV": 2.94, "tensile_surface_stress_averaged_over_directions_N_per_m": 0.1, "outer_atoms_move_out_from_slab_middle_A": {"F": -0.08}}, "ground_state": {"method": "r²SCAN", "program": "dft", "energy_above_hull_meV_per_atom": 0, "magnetic_order": "none"}, "notes_on_the_results": {"notes": ["The face is weakly bound and r²SCAN lacks long-range dispersion forces, so its surface energy may be too low.", "The values leave out spin–orbit coupling, which takes the crystal's gap from 2.94 to 2.81 eV, and can move both band edges."]}, "run_times": {"this_property": ["The learned potential PET-OMat, first guess at the structure, which DFT may not use (8 atoms): 13 s on 4 vCPUs (AMD EPYC).", "The learned potential PET-OMat, screening and relaxations of candidate slabs, 3 runs (at most 128 atoms): from 88 s (1 face) to 9.0 min (14 faces) on 16 vCPUs (AMD EPYC), summing to 12 min.", "r²SCAN relaxation in a fixed cell, 5 runs (cell with vacuum): from 18 s (40 atoms, 12 k-points, 4 steps) to 89 s (64 atoms, 9 k-points, 6 steps) on 16 vCPUs, summing to 4.0 min.", "r²SCAN single point, 6 runs (cell with vacuum): from 6 s (24 atoms, 12 k-points) to 35 s (64 atoms, 9 k-points) on 16 vCPUs, summing to 2.0 min.", "r²SCAN single point, 4 runs: from 11 s (8 atoms, 84 k-points) to 24 s (24 atoms, 6 k-points, cell with vacuum) on 4 vCPUs (Intel Xeon), summing to 69 s.", "r²SCAN single point with band energies, 2 runs (cell with vacuum): 31 s (40 atoms, 12 k-points, bands at 29 k-points) and 66 s (64 atoms, 9 k-points, bands at 20 k-points) on 16 vCPUs (Intel Xeon).", "r²SCAN single point with band energies, 2 runs (8 atoms, bands at 1 k-point): 6 s (81 k-points) and 6 s (54 k-points) on 4 vCPUs (Intel Xeon).", "HSE06 single point with band energies (8 atoms, 81 k-points, bands at 2 k-points): 11 s on 16 vCPUs (Intel Xeon).", "HSE06 single point, 2 runs (cell with vacuum): 34 s (24 atoms, 6 k-points) and 68 s (40 atoms, 4 k-points) on 16 vCPUs (Intel Xeon).", "Together these used 5.9 vCPU-hours.", "These runs were for 3 cuts of its faces together."]}}